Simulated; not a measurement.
{"formula": "V6Al2Sn", "space_group": "C2/m", "property": "relaxed structure and formation energy", "method": {"name": "r²SCAN", "program": "dft", "known_error": "On magnetic metals in our tests, it missed measured formation enthalpies by 0.08 eV per atom and volumes by 2% on average. Its competing phases and elements may have used any of our builds. Put on one zero, their energies agreed within 0.13 meV per atom in nine of ten, but about one magnetic run in fifty ended in another state."}, "notes": ["A learned potential took the relaxation's first steps, and DFT finished it. No distortion of lower symmetry was looked for, except any that an order of spins or orbitals brings, so the crystal may be unstable against one.", "The values with spin–orbit coupling rest on a further run, with no atom moved and the spins started along c. All the others leave it out.", "The hull is built from a list of measured and predicted phases of these elements, in the same method. Most of those were relaxed by a learned potential and then loosely by DFT, which in a few left the potential's cell as it was.", "In our tests the cohesive energies of 22 transition metals missed by 0.4 eV per atom on average, and a compound carries its elements' errors in proportion.", "The states at the Fermi level are averaged over about 0.1 eV.", "A label such as V1 counts that element's sites, in the structure's order.", "The formation energy is relative to bcc V, fcc Al and grey Sn.", "Our list of phases has no other structure of this formula, so none was compared.", "r²SCAN puts grey tin, the reference for Sn, about 0.1 eV per atom too far below white tin, the metal (against the real difference in Mehl et al., arXiv:2010.07168). So a metal's formation energy can be about 0.1 eV too high for each Sn atom, as our fit to measured intermetallics also finds, with a wide scatter. That changes its energy above the hull only where elemental Sn is a competing phase.", "r²SCAN can give a metal moments that are too large, or that the real one lacks, and can choose the wrong order."], "structure": {"cell": {"a": 12.716, "b": 3.294, "c": 6.821, "beta": 110.14}, "sites": [["V", "4i", 0.1172, 0, 0.6901], ["V", "4i", 0.229, 0, 0.3357], ["V", "4i", 0.3296, 0, 0.9979], ["Al", "4i", 0.4367, 0, 0.6331], ["Sn", "2a", 0, 0, 0]], "relaxed_in": "r²SCAN", "before_relaxation": {"source": "a calculated one from the Alexandria database", "space_group": "C2/m", "cell": {"a": 12.79, "b": 3.234, "c": 6.874, "beta": 109.92}, "sites": [["V", "4i", 0.1212, 0, 0.6928], ["V", "4i", 0.2304, 0, 0.3368], ["V", "4i", 0.3287, 0, 0.9984], ["Al", "4i", 0.4366, 0, 0.6309], ["Sn", "2a", 0, 0, 0]]}}, "values": {"formation_energy_eV_per_atom": -0.133, "energy_above_hull_meV_per_atom": 116, "cohesive_energy_eV_per_atom": 4.41, "band_gap_eV": 0.0, "states_at_fermi_level_per_eV_per_atom": 0.68, "unenhanced_sommerfeld_coefficient_mJ_per_K2_per_mol_of_atoms": 1.59, "density_g_per_cm3": 5.92, "volume_Å3_per_atom": 14.9, "magnetic_order": "antiferromagnetic", "kind_of_order_is_decided_in_this_method": true, "net_moment_μB_per_formula_unit": 0.0, "formation_energy_with_spin_orbit_eV_per_atom": -0.133, "band_gap_with_spin_orbit_eV": 0.0, "states_at_fermi_level_with_spin_orbit_per_eV_per_atom": 0.68, "dimensions_of_bonding": 3, "is_polar": false, "nearest_neighbours_Å": {"V–V": 2.59, "V–Al": 2.65, "V–Sn": 2.72}, "neighbours": {"V1": "9 V (5 at 2.59 to 2.79 and 4 at 3.20 to 3.29 Å), 4 Al (2 at 2.65 and 2 at 2.74 Å) and 1 Sn at 2.98 Å", "V2": "10 V at 2.61 to 3.29 Å, 3 Al (1 at 2.72 and 2 at 2.74 Å) and 1 Sn at 3.02 Å", "V3": "10 V at 2.59 to 3.29 Å, 2 Sn at 2.72 Å and 2 Al at 3.16 and 3.22 Å", "Al": "9 V (7 at 2.65 to 2.74 and 2 at 3.16 to 3.22 Å), 1 Al at 2.81 Å and 2 Sn at 2.87 Å", "Sn": "8 V (4 at 2.72, 2 at 2.98 and 2 at 3.02 Å) and 4 Al at 2.87 Å"}, "shortest_distances_of_other_pairs_Å": {"Sn–Sn": 3.29}, "lowest_mixture_of_other_formulas": [{"formula": "V3Al", "space_group": "Fm-3m", "share_of_atoms": 0.444, "formation_energy_eV_per_atom": -0.278, "structure_is_from": "our own calculations"}, {"formula": "V2Sn", "space_group": "I4/mmm", "share_of_atoms": 0.333, "formation_energy_eV_per_atom": -0.17, "structure_is_from": "OQMD"}, {"formula": "VAl", "space_group": "Cmmm", "share_of_atoms": 0.222, "formation_energy_eV_per_atom": -0.31, "structure_is_from": "the Materials Project"}], "energy_above_that_mixture_meV_per_atom": 116}, "run_times": {"relaxation_and_ground_state": ["The learned potential PET-OMat, first guess at the structure, which DFT may not use (9 atoms): 8 s on 4 vCPUs (Intel Xeon).", "r²SCAN single point, 5 runs (9 atoms): from 11 s to 18 s (both of those: 80 k-points, spin-polarised) on 4 vCPUs (AMD EPYC), summing to 69 s.", "r²SCAN single point, 59 runs: from 8 s to 45 s (both of those: 9 atoms, 384 k-points, spin-polarised, light settings) on 16 vCPUs, summing to 19 min.", "r²SCAN relaxation, 3 runs (9 atoms): from 10 s (288 k-points, 8 steps) to 43 s (360 k-points, spin-polarised, 7 steps) on 16 vCPUs (AMD EPYC), summing to 70 s.", "r²SCAN single point with band energies (9 atoms, 756 k-points, bands at 432 k-points, spin-polarised): 34 s on 16 vCPUs (AMD EPYC).", "r²SCAN single point with density of states (9 atoms, 144 k-points, 1,152-point k-mesh for the density of states, spin-polarised): 23 s on 16 vCPUs (AMD EPYC).", "r²SCAN+SOC single point with density of states (9 atoms, 144 k-points, 1,152-point k-mesh for the density of states): 69 s on 16 vCPUs (AMD EPYC).", "Together these used 5.9 vCPU-hours."]}}